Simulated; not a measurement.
{"formula": "Ba4CuZn", "space_group": "P4/mmm", "property": "magnetic ground state among collinear orders", "method": {"name": "r²SCAN+rVV10", "program": "dft", "known_error": "On metals with no moment on V to Ni or in an f shell in our tests, it told rightly whether a magnet has a net moment or is an antiferromagnet in 4 of 7, gave moments to 7 of 18 that have no magnetic order, and made weak magnets' moments several times too large. Its competing phases and elements may have used any of our builds. Put on one zero, their energies agreed within 0.13 meV per atom in nine of ten, but about one magnetic run in fifty ended in another state."}, "notes": ["The moments are spins alone, and a site's is that within a sphere whose radius is about 0.4 of its atom's shortest bond.", "A label such as Ba2 counts that element's sites, in the structure's order.", "The polarisation is averaged over about 0.1 eV."], "caution": "Some of these results are doubtful; see the notes after them.", "structure": {"cell": {"a": 4.029, "c": 15.158}, "sites": [["Ba", "2g", 0, 0, 0.3724], ["Ba", "2h", 0.5, 0.5, 0.1211], ["Cu", "1a", 0, 0, 0], ["Zn", "1d", 0.5, 0.5, 0.5]], "relaxed_in": "r²SCAN+rVV10", "starting_structure": "a calculated one from the Alexandria database"}, "values": {"magnetic_order": "ferromagnetic", "kind_of_order_is_decided_in_this_method": false, "net_moment_μB_per_formula_unit": 0.71, "magnetisation_T": 0.034, "site_moments_μB": {"Ba2": 0.06, "Cu": 0.06, "Zn": 0.08}, "spin_polarisation_at_fermi_level_percent": 4, "list_of_orders": [{"order": "parallel spins", "energy_meV_per_magnetic_atom": 0}, {"order": "no moments", "energy_meV_per_magnetic_atom": 10.4}]}, "ground_state": {"method": "r²SCAN+rVV10", "program": "dft", "energy_above_hull_meV_per_atom": 34}, "notes_on_the_results": {"notes": ["By their coarse meshes of k-points, the list's energies can be several meV off.", "The magnetic order is undecided, since no order with opposed spins was tried. The values are for parallel spins. DFT often gives a metal weak moments that the real one lacks, so this one's may not be real.", "This is the lowest state found from two collinear starts. The list's distances and energies, per Cu or Zn atom, are from rougher runs with fewer k-points, on the structure relaxed from parallel spins. With the two compared states relaxed and with the full k-points, the best other state lies 8.1 meV per Cu or Zn atom higher. Most of the moment lies outside the spheres of the atoms that count as magnetic, so these energies aren't couplings between those atoms' spins."]}}